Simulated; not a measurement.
{"material": "amorphous Sm₀.₇Nb₀.₃O₁.₈ on 4H-SiC", "family": "amorphous insulators on GaN and silicon carbide", "design": {"channel": "4H-SiC", "host": "Sm", "guest": "Nb", "share": 0.3, "nitrogen": 0}, "what": "one periodic stack of amorphous Sm₀.₇Nb₀.₃O₁.₈ and 4H-SiC(0001), with two interfaces", "formula": "Nb9Sm21C120H24O66Si120", "method": "Quenched from the melt with the learned potential PET-MAD, and partly relaxed in r²SCAN (our DFT code) with the channel's inner planes held. The barriers use this stack's line-up, HSE06 edges for the channel, and dielectric-dependent PBE0 edges for the vibrating glass. The channel is two mirrored halves, whose backs are capped with hydrogen and face each other across a gap.", "check_against_measurements": {"summary": "Barriers for holes were compared with 18 photoemission values from three groups, mostly of simple oxides on GaN. A change of insulator within one group's values was 0.63 eV off, against 1.03 eV for predicting no change, but among the metal oxides alone it was hardly better than predicting no change. Barriers for electrons failed the same check (1.6 eV off, no better than no change), and oxynitrides, the interface's own dipole and the other properties are unchecked.", "properties": {"barrier for holes": {"bar": "missed, with an error in a change of 0.63 eV, where 0.5 was allowed and predicting no change gives 1.03", "least_change_taken_as_resolved": "0.65 eV"}}, "failed": {"barrier for electrons": "an error in a change of 1.63 eV, against a bar of 0.50 and 1.60 for predicting no change"}}, "known_limit": "Against 12 measured cases on GaN and SiC, ten of this method's conduction edges were within about 0.8 eV, as often high as low. MgO's was about 3 eV too low, and that of an oxide of Al and Ti 1.5 eV too high. So a change in the barrier for electrons between insulators was no better than predicting none. Where our DFT code holds a lanthanide's 4f shell in the core, it uses pslibrary's PAW files with an added f projector. That projector was set by agreement with VASP, so a repeat in VASP isn't wholly independent.", "caveats": ["The learned potential treated Sm as Y. DFT has Sm with its 4f shell in the core, so the edges leave out any 4f levels.", "By our own rule, a cell is partly crystallised if its cations' strongest Bragg peak is over half a perfect crystal's. Glassy ones have 0.15 to 0.4 of it, and some lie between.", "The hybrid's gaps of these glasses can miss those of real films by about 2 eV either way. Silica's is 9.9 eV against a measured 8.9 (Afanas'ev and Stesmans, 2000), and MgO's barriers on GaN are 2.3 eV for holes and 0.1 for electrons, against a measured 1.2 and 2.8 (Supardan and colleagues, 2019)."], "quench_ps": 13.8, "partly_crystallised": false, "strongest_bragg_peak_of_the_cations": 0.375, "barriers_ev": {"electrons": -0.041, "holes": 2.286}, "r2scan_gap_at_one_k_point_ev": 1.602, "largest_force_left_ev_angstrom": 0.059, "structure_from_learned_potential": {"lattice_angstrom": [[9.228, 5.328, 0.0], [-9.228, 5.328, 0.0], [0.0, 0.0, 44.53]], "sites_fractional": [["Si", 0.9957, 0.5005, 0.6164], ["Si", 0.1655, 0.8346, 0.617], ["Si", 0.9977, 0.0009, 0.6151], ["Si", 0.1671, 0.3342, 0.6142], ["Si", 0.3387, 0.6698, 0.6158], ["Si", 0.3339, 0.1647, 0.6155], ["Si", 0.4968, 0.4949, 0.6155], ["Si", 0.6685, 0.8383, 0.6164], ["Si", 0.5009, 0.9994, 0.6163], ["Si", 0.6639, 0.3317, 0.6155], ["Si", 0.832, 0.6667, 0.6172], ["Si", 0.8331, 0.1697, 0.6151], ["C", 0.1666, 0.6677, 0.6031], ["C", 0.3321, 0.9979, 0.6019], ["C", 0.1665, 0.1658, 0.6016], ["C", 0.3341, 0.5008, 0.6009], ["C", 0.5021, 0.8351, 0.6012], ["C", 0.498, 0.331, 0.6009], ["C", 0.6656, 0.6665, 0.6029], ["C", 0.8339, 0.0023, 0.6011], ["C", 0.6654, 0.1666, 0.6013], ["C", 0.8315, 0.5013, 0.6019], ["C", 0.9984, 0.833, 0.6023], ["C", 0.0006, 0.3367, 0.6013], ["Si", 0.1666, 0.667, 0.5597], ["Si", 0.333, 0.9993, 0.5593], ["Si", 0.1665, 0.1663, 0.5589], ["Si", 0.3337, 0.5004, 0.5588], ["Si", 0.5005, 0.8337, 0.5591], ["Si", 0.4996, 0.3328, 0.5589], ["Si", 0.6665, 0.6665, 0.5597], ["Si", 0.8332, 0.0002, 0.5589], ["Si", 0.6662, 0.1664, 0.5591], ["Si", 0.833, 0.5005, 0.5593], ["Si", 0.9996, 0.8329, 0.5594], ["Si", 1.0, 0.3343, 0.559], ["C", 0.1667, 0.5, 0.5449], ["C", 0.3333, 0.8333, 0.5449], ["C", 0.1667, 1.0, 0.5449], ["C", 0.3333, 0.3333, 0.5449], ["C", 0.5, 0.6667, 0.5449], ["C", 0.5, 0.1667, 0.5449], ["C", 0.6667, 0.5, 0.5449], ["C", 0.8333, 0.8333, 0.5449], ["C", 0.6667, 1.0, 0.5449], ["C", 0.8333, 0.3333, 0.5449], ["C", 0.0, 0.6667, 0.5449], ["C", 0.0, 0.1667, 0.5449], ["Si", 0.1667, 0.5, 0.5023], ["Si", 0.3333, 0.8333, 0.5023], ["Si", 0.1667, 1.0, 0.5023], ["Si", 0.3333, 0.3333, 0.5023], ["Si", 0.5, 0.6667, 0.5023], ["Si", 0.5, 0.1667, 0.5023], ["Si", 0.6667, 0.5, 0.5023], ["Si", 0.8333, 0.8333, 0.5023], ["Si", 0.6667, 1.0, 0.5023], ["Si", 0.8333, 0.3333, 0.5023], ["Si", 0.0, 0.6667, 0.5023], ["Si", 0.0, 0.1667, 0.5023], ["C", 0.1667, 0.6667, 0.4882], ["C", 0.3333, 0.0, 0.4882], ["C", 0.1667, 0.1667, 0.4882], ["C", 0.3333, 0.5, 0.4882], ["C", 0.5, 0.8333, 0.4882], ["C", 0.5, 0.3333, 0.4882], ["C", 0.6667, 0.6667, 0.4882], ["C", 0.8333, 0.0, 0.4882], ["C", 0.6667, 0.1667, 0.4882], ["C", 0.8333, 0.5, 0.4882], ["C", 0.0, 0.8333, 0.4882], ["C", 0.0, 0.3333, 0.4882], ["Si", 0.1667, 0.6667, 0.4458], ["Si", 0.3333, 0.0, 0.4458], ["Si", 0.1667, 0.1667, 0.4458], ["Si", 0.3333, 0.5, 0.4458], ["Si", 0.5, 0.8333, 0.4458], ["Si", 0.5, 0.3333, 0.4458], ["Si", 0.6667, 0.6667, 0.4458], ["Si", 0.8333, 0.0, 0.4458], ["Si", 0.6667, 0.1667, 0.4458], ["Si", 0.8333, 0.5, 0.4458], ["Si", 0.0, 0.8333, 0.4458], ["Si", 0.0, 0.3333, 0.4458], ["C", 1.0, 0.5, 0.4318], ["C", 0.1667, 0.8333, 0.4318], ["C", 0.0, 0.0, 0.4318], ["C", 0.1667, 0.3333, 0.4318], ["C", 0.3333, 0.6667, 0.4318], ["C", 0.3333, 0.1667, 0.4318], ["C", 0.5, 0.5, 0.4318], ["C", 0.6667, 0.8333, 0.4318], ["C", 0.5, 1.0, 0.4318], ["C", 0.6667, 0.3333, 0.4318], ["C", 0.8333, 0.6667, 0.4318], ["C", 0.8333, 0.1667, 0.4318], ["Si", 1.0, 0.5, 0.3892], ["Si", 0.1667, 0.8333, 0.3892], ["Si", 0.0, 0.0, 0.3892], ["Si", 0.1667, 0.3333, 0.3892], ["Si", 0.3333, 0.6667, 0.3892], ["Si", 0.3333, 0.1667, 0.3892], ["Si", 0.5, 0.5, 0.3892], ["Si", 0.6667, 0.8333, 0.3892], ["Si", 0.5, 1.0, 0.3892], ["Si", 0.6667, 0.3333, 0.3892], ["Si", 0.8333, 0.6667, 0.3892], ["Si", 0.8333, 0.1667, 0.3892], ["C", 0.1667, 0.6667, 0.3751], ["C", 0.3333, 0.0, 0.3751], ["C", 0.1667, 0.1667, 0.3751], ["C", 0.3333, 0.5, 0.3751], ["C", 0.5, 0.8333, 0.3751], ["C", 0.5, 0.3333, 0.3751], ["C", 0.6667, 0.6667, 0.3751], ["C", 0.8333, 0.0, 0.3751], ["C", 0.6667, 0.1667, 0.3751], ["C", 0.8333, 0.5, 0.3751], ["C", 0.0, 0.8333, 0.3751], ["C", 0.0, 0.3333, 0.3751], ["H", 0.1667, 0.6667, 0.351], ["H", 0.3333, 0.0, 0.351], ["H", 0.1667, 0.1667, 0.351], ["H", 0.3333, 0.5, 0.351], ["H", 0.5, 0.8333, 0.351], ["H", 0.5, 0.3333, 0.351], ["H", 0.6667, 0.6667, 0.351], ["H", 0.8333, 0.0, 0.351], ["H", 0.6667, 0.1667, 0.351], ["H", 0.8333, 0.5, 0.351], ["H", 0.0, 0.8333, 0.351], ["H", 0.0, 0.3333, 0.351], ["Si", 0.0021, 0.5047, 0.9984], ["Si", 0.1679, 0.8376, 0.9993], ["Si", 0.9953, 0.0002, 0.9993], ["Si", 0.1692, 0.3318, 1.0], ["Si", 0.331, 0.6659, 0.9994], ["Si", 0.3379, 0.1738, 0.999], ["Si", 0.5011, 0.5073, 0.9989], ["Si", 0.6694, 0.8392, 0.9994], ["Si", 0.5009, 0.0031, 0.008], ["Si", 0.667, 0.3378, 0.9987], ["Si", 0.8354, 0.6682, 0.9988], ["Si", 0.8375, 0.1728, 0.9993], ["C", 0.1682, 0.6705, 0.0136], ["C", 0.3349, 0.0045, 0.0142], ["C", 0.1664, 0.1645, 0.014], ["C", 0.334, 0.5022, 0.0141], ["C", 0.4995, 0.8338, 0.0138], ["C", 0.502, 0.3399, 0.0136], ["C", 0.6692, 0.672, 0.0133], ["C", 0.8324, 0.0038, 0.0141], ["C", 0.6683, 0.1706, 0.0138], ["C", 0.8346, 0.5017, 0.0136], ["C", 0.9997, 0.8353, 0.0136], ["C", 0.0032, 0.3378, 0.0136], ["Si", 0.1662, 0.6666, 0.0561], ["Si", 0.3327, 0.0008, 0.0572], ["Si", 0.1665, 0.1662, 0.0562], ["Si", 0.3331, 0.4999, 0.0563], ["Si", 0.4998, 0.8325, 0.0572], ["Si", 0.5003, 0.3353, 0.056], ["Si", 0.6676, 0.6675, 0.056], ["Si", 0.8338, 0.0006, 0.0564], ["Si", 0.6677, 0.1683, 0.0571], ["Si", 0.8337, 0.5007, 0.056], ["Si", 0.9994, 0.8332, 0.056], ["Si", 0.0009, 0.3343, 0.056], ["C", 0.1667, 0.5, 0.0706], ["C", 0.3333, 0.8333, 0.0706], ["C", 0.1667, 1.0, 0.0706], ["C", 0.3333, 0.3333, 0.0706], ["C", 0.5, 0.6667, 0.0706], ["C", 0.5, 0.1667, 0.0706], ["C", 0.6667, 0.5, 0.0706], ["C", 0.8333, 0.8333, 0.0706], ["C", 0.6667, 1.0, 0.0706], ["C", 0.8333, 0.3333, 0.0706], ["C", 0.0, 0.6667, 0.0706], ["C", 0.0, 0.1667, 0.0706], ["Si", 0.1667, 0.5, 0.1131], ["Si", 0.3333, 0.8333, 0.1131], ["Si", 0.1667, 1.0, 0.1131], ["Si", 0.3333, 0.3333, 0.1131], ["Si", 0.5, 0.6667, 0.1131], ["Si", 0.5, 0.1667, 0.1131], ["Si", 0.6667, 0.5, 0.1131], ["Si", 0.8333, 0.8333, 0.1131], ["Si", 0.6667, 1.0, 0.1131], ["Si", 0.8333, 0.3333, 0.1131], ["Si", 0.0, 0.6667, 0.1131], ["Si", 0.0, 0.1667, 0.1131], ["C", 0.1667, 0.6667, 0.1273], ["C", 0.3333, 0.0, 0.1273], ["C", 0.1667, 0.1667, 0.1273], ["C", 0.3333, 0.5, 0.1273], ["C", 0.5, 0.8333, 0.1273], ["C", 0.5, 0.3333, 0.1273], ["C", 0.6667, 0.6667, 0.1273], ["C", 0.8333, 0.0, 0.1273], ["C", 0.6667, 0.1667, 0.1273], ["C", 0.8333, 0.5, 0.1273], ["C", 0.0, 0.8333, 0.1273], ["C", 0.0, 0.3333, 0.1273], ["Si", 0.1667, 0.6667, 0.1696], ["Si", 0.3333, 0.0, 0.1696], ["Si", 0.1667, 0.1667, 0.1696], ["Si", 0.3333, 0.5, 0.1696], ["Si", 0.5, 0.8333, 0.1696], ["Si", 0.5, 0.3333, 0.1696], ["Si", 0.6667, 0.6667, 0.1696], ["Si", 0.8333, 0.0, 0.1696], ["Si", 0.6667, 0.1667, 0.1696], ["Si", 0.8333, 0.5, 0.1696], ["Si", 0.0, 0.8333, 0.1696], ["Si", 0.0, 0.3333, 0.1696], ["C", 1.0, 0.5, 0.1836], ["C", 0.1667, 0.8333, 0.1836], ["C", 0.0, 0.0, 0.1836], ["C", 0.1667, 0.3333, 0.1836], ["C", 0.3333, 0.6667, 0.1836], ["C", 0.3333, 0.1667, 0.1836], ["C", 0.5, 0.5, 0.1836], ["C", 0.6667, 0.8333, 0.1836], ["C", 0.5, 1.0, 0.1836], ["C", 0.6667, 0.3333, 0.1836], ["C", 0.8333, 0.6667, 0.1836], ["C", 0.8333, 0.1667, 0.1836], ["Si", 1.0, 0.5, 0.2262], ["Si", 0.1667, 0.8333, 0.2262], ["Si", 0.0, 0.0, 0.2262], ["Si", 0.1667, 0.3333, 0.2262], ["Si", 0.3333, 0.6667, 0.2262], ["Si", 0.3333, 0.1667, 0.2262], ["Si", 0.5, 0.5, 0.2262], ["Si", 0.6667, 0.8333, 0.2262], ["Si", 0.5, 1.0, 0.2262], ["Si", 0.6667, 0.3333, 0.2262], ["Si", 0.8333, 0.6667, 0.2262], ["Si", 0.8333, 0.1667, 0.2262], ["C", 0.1667, 0.6667, 0.2403], ["C", 0.3333, 0.0, 0.2403], ["C", 0.1667, 0.1667, 0.2403], ["C", 0.3333, 0.5, 0.2403], ["C", 0.5, 0.8333, 0.2403], ["C", 0.5, 0.3333, 0.2403], ["C", 0.6667, 0.6667, 0.2403], ["C", 0.8333, 0.0, 0.2403], ["C", 0.6667, 0.1667, 0.2403], ["C", 0.8333, 0.5, 0.2403], ["C", 0.0, 0.8333, 0.2403], ["C", 0.0, 0.3333, 0.2403], ["H", 0.1667, 0.6667, 0.2644], ["H", 0.3333, 0.0, 0.2644], ["H", 0.1667, 0.1667, 0.2644], ["H", 0.3333, 0.5, 0.2644], ["H", 0.5, 0.8333, 0.2644], ["H", 0.5, 0.3333, 0.2644], ["H", 0.6667, 0.6667, 0.2644], ["H", 0.8333, 0.0, 0.2644], ["H", 0.6667, 0.1667, 0.2644], ["H", 0.8333, 0.5, 0.2644], ["H", 0.0, 0.8333, 0.2644], ["H", 0.0, 0.3333, 0.2644], ["O", 0.3219, 0.4752, 0.7905], ["O", 0.3749, 0.6297, 0.8382], ["O", 0.8404, 0.6736, 0.6553], ["Sm", 0.7673, 0.7373, 0.868], ["O", 0.5091, 0.2378, 0.7784], ["O", 0.3033, 0.8922, 0.7345], ["O", 0.9109, 0.5294, 0.8181], ["Sm", 0.305, 0.2991, 0.6851], ["O", 0.336, 0.1617, 0.6525], ["O", 0.177, 0.3227, 0.9638], ["O", 0.5401, 0.7732, 0.7822], ["O", 0.6738, 0.8133, 0.8313], ["O", 0.5574, 0.9939, 0.8157], ["Nb", 0.1297, 0.7221, 0.7427], ["O", 0.7738, 0.4152, 0.7572], ["O", 0.9894, 0.7445, 0.7702], ["O", 0.3431, 0.1747, 0.963], ["O", 0.6756, 0.8469, 0.6529], ["O", 0.8267, 0.5802, 0.896], ["O", 0.0143, 0.5192, 0.9619], ["O", 0.0165, 0.3521, 0.7721], ["O", 0.8343, 0.1792, 0.9634], ["O", 0.1717, 0.3344, 0.651], ["O", 0.1558, 0.6877, 0.8413], ["Nb", 0.5034, 0.6997, 0.932], ["Sm", 0.5784, 0.662, 0.6815], ["O", 0.8365, 0.6608, 0.9618], ["O", 0.8417, 0.102, 0.8306], ["O", 0.9871, 0.5016, 0.6538], ["O", 0.657, 0.8463, 0.9626], ["O", 0.6583, 0.536, 0.7144], ["Sm", 0.3189, 0.7309, 0.8769], ["Nb", 0.002, 0.8564, 0.682], ["O", 0.9782, 0.703, 0.712], ["O", 0.1034, 0.6, 0.9008], ["O", 0.4872, 0.4798, 0.6525], ["Sm", 0.8941, 0.444, 0.8697], ["Sm", 0.617, 0.0881, 0.8609], ["O", 0.0489, 0.2175, 0.9098], ["Sm", 0.1983, 0.9855, 0.8598], ["O", 0.9918, 0.9963, 0.6529], ["O", 0.5449, 0.8664, 0.9094], ["O", 0.6358, 0.6665, 0.9101], ["O", 0.8412, 0.2749, 0.711], ["Nb", 0.8376, 0.2839, 0.7524], ["O", 0.1801, 0.6759, 0.7804], ["O", 0.7004, 0.102, 0.7664], ["O", 0.1111, 0.9287, 0.9043], ["Sm", 0.161, 0.1121, 0.935], ["O", 0.8534, 0.9693, 0.8828], ["O", 0.2313, 0.9329, 0.8088], ["O", 0.8412, 0.8607, 0.7041], ["O", 0.9758, 0.9977, 0.9626], ["Sm", 0.151, 0.4972, 0.8149], ["O", 0.5109, 0.5308, 0.962], ["Sm", 0.4297, 0.003, 0.7809], ["O", 0.1564, 0.01, 0.7003], ["O", 0.1291, 0.5659, 0.7239], ["Sm", 0.1715, 0.5092, 0.6779], ["O", 0.3482, 0.6684, 0.6524], ["O", 0.809, 0.2058, 0.8907], ["O", 0.3444, 0.5745, 0.9081], ["O", 0.5276, 0.236, 0.7121], ["O", 0.3402, 0.662, 0.9627], ["Sm", 0.6645, 0.4939, 0.9337], ["Nb", 0.5014, 0.6217, 0.8094], ["Sm", 0.2269, 0.4285, 0.7447], ["O", 0.4944, 0.9954, 0.6526], ["Nb", 0.7204, 0.958, 0.8017], ["Sm", 0.0277, 0.7188, 0.9291], ["Sm", 0.7958, 0.4554, 0.6859], ["Nb", 0.9825, 0.1666, 0.8674], ["O", 0.1431, 0.1569, 0.8559], ["O", 0.0456, 0.3663, 0.8541], ["O", 0.6646, 0.3372, 0.9628], ["Sm", 0.1308, 0.4467, 0.9316], ["O", 0.6128, 0.5417, 0.7737], ["O", 0.9757, 0.8112, 0.8403], ["O", 0.6628, 0.3363, 0.6517], ["O", 0.8297, 0.9215, 0.7741], ["O", 0.1023, 0.2757, 0.7073], ["Nb", 0.0572, 0.7413, 0.8125], ["Sm", 0.6748, 0.4179, 0.8093], ["O", 0.3854, 0.9651, 0.8717], ["O", 0.6723, 0.3032, 0.8494], ["Sm", 0.7985, 0.7307, 0.7481], ["O", 0.6075, 0.5522, 0.8345], ["Sm", 0.7957, 0.0386, 0.9273], ["O", 0.8402, 0.1766, 0.6511], ["O", 0.3668, 0.5317, 0.7043], ["Nb", 0.5393, 0.3628, 0.7432], ["O", 0.1561, 0.8449, 0.6549], ["Sm", 0.3745, 0.0252, 0.685], ["O", 0.174, 0.8519, 0.9636], ["O", 0.3519, 0.3165, 0.7377], ["Sm", 0.8999, 0.1024, 0.6872]]}, "structure_after_r2scan": {"lattice_angstrom": [[9.228, 5.328, 0.0], [-9.228, 5.328, 0.0], [0.0, 0.0, 44.53]], "sites_fractional": [["Si", 0.9936, 0.4981, 0.6155], ["Si", 0.1633, 0.8309, 0.6163], ["Si", 0.9972, 0.9976, 0.6145], ["Si", 0.166, 0.3307, 0.6134], ["Si", 0.3393, 0.6683, 0.6153], ["Si", 0.3327, 0.1608, 0.6147], ["Si", 0.4948, 0.492, 0.6148], ["Si", 0.6686, 0.8393, 0.616], ["Si", 0.5009, 0.9976, 0.6152], ["Si", 0.6618, 0.3295, 0.6149], ["Si", 0.8298, 0.6641, 0.6164], ["Si", 0.8328, 0.1696, 0.6147], ["C", 0.1663, 0.6653, 0.6029], ["C", 0.331, 0.9946, 0.6014], ["C", 0.1657, 0.1629, 0.6011], ["C", 0.3327, 0.4987, 0.6006], ["C", 0.5017, 0.8334, 0.6007], ["C", 0.4964, 0.3288, 0.6005], ["C", 0.6637, 0.6654, 0.6029], ["C", 0.8344, 0.0021, 0.6009], ["C", 0.665, 0.1654, 0.6008], ["C", 0.8295, 0.4991, 0.6014], ["C", 0.9972, 0.8302, 0.6018], ["C", 0.0002, 0.3352, 0.6008], ["Si", 0.1667, 0.6665, 0.5595], ["Si", 0.3328, 0.9986, 0.559], ["Si", 0.1664, 0.1657, 0.5587], ["Si", 0.3334, 0.5001, 0.5587], ["Si", 0.5005, 0.8334, 0.5588], ["Si", 0.4992, 0.3323, 0.5586], ["Si", 0.6661, 0.6664, 0.5596], ["Si", 0.8333, 0.0003, 0.5588], ["Si", 0.6662, 0.1662, 0.5589], ["Si", 0.8326, 0.5, 0.559], ["Si", 0.9994, 0.8325, 0.5591], ["Si", 1.0, 0.334, 0.5587], ["C", 0.1667, 0.5, 0.5449], ["C", 0.3333, 0.8333, 0.5449], ["C", 0.1667, 1.0, 0.5449], ["C", 0.3333, 0.3333, 0.5449], ["C", 0.5, 0.6667, 0.5449], ["C", 0.5, 0.1667, 0.5449], ["C", 0.6667, 0.5, 0.5449], ["C", 0.8333, 0.8333, 0.5449], ["C", 0.6667, 1.0, 0.5449], ["C", 0.8333, 0.3333, 0.5449], ["C", 0.0, 0.6667, 0.5449], ["C", 0.0, 0.1667, 0.5449], ["Si", 0.1667, 0.5, 0.5023], ["Si", 0.3333, 0.8333, 0.5023], ["Si", 0.1667, 1.0, 0.5023], ["Si", 0.3333, 0.3333, 0.5023], ["Si", 0.5, 0.6667, 0.5023], ["Si", 0.5, 0.1667, 0.5023], ["Si", 0.6667, 0.5, 0.5023], ["Si", 0.8333, 0.8333, 0.5023], ["Si", 0.6667, 1.0, 0.5023], ["Si", 0.8333, 0.3333, 0.5023], ["Si", 0.0, 0.6667, 0.5023], ["Si", 0.0, 0.1667, 0.5023], ["C", 0.1667, 0.6667, 0.4882], ["C", 0.3333, 0.0, 0.4882], ["C", 0.1667, 0.1667, 0.4882], ["C", 0.3333, 0.5, 0.4882], ["C", 0.5, 0.8333, 0.4882], ["C", 0.5, 0.3333, 0.4882], ["C", 0.6667, 0.6667, 0.4882], ["C", 0.8333, 0.0, 0.4882], ["C", 0.6667, 0.1667, 0.4882], ["C", 0.8333, 0.5, 0.4882], ["C", 0.0, 0.8333, 0.4882], ["C", 0.0, 0.3333, 0.4882], ["Si", 0.1667, 0.6667, 0.4458], ["Si", 0.3333, 0.0, 0.4458], ["Si", 0.1667, 0.1667, 0.4458], ["Si", 0.3333, 0.5, 0.4458], ["Si", 0.5, 0.8333, 0.4458], ["Si", 0.5, 0.3333, 0.4458], ["Si", 0.6667, 0.6667, 0.4458], ["Si", 0.8333, 0.0, 0.4458], ["Si", 0.6667, 0.1667, 0.4458], ["Si", 0.8333, 0.5, 0.4458], ["Si", 0.0, 0.8333, 0.4458], ["Si", 0.0, 0.3333, 0.4458], ["C", 1.0, 0.5, 0.4318], ["C", 0.1667, 0.8333, 0.4318], ["C", 0.0, 0.0, 0.4318], ["C", 0.1667, 0.3333, 0.4318], ["C", 0.3333, 0.6667, 0.4318], ["C", 0.3333, 0.1667, 0.4318], ["C", 0.5, 0.5, 0.4318], ["C", 0.6667, 0.8333, 0.4318], ["C", 0.5, 1.0, 0.4318], ["C", 0.6667, 0.3333, 0.4318], ["C", 0.8333, 0.6667, 0.4318], ["C", 0.8333, 0.1667, 0.4318], ["Si", 1.0, 0.5, 0.3892], ["Si", 0.1667, 0.8333, 0.3892], ["Si", 0.0, 0.0, 0.3892], ["Si", 0.1667, 0.3333, 0.3892], ["Si", 0.3333, 0.6667, 0.3892], ["Si", 0.3333, 0.1667, 0.3892], ["Si", 0.5, 0.5, 0.3892], ["Si", 0.6667, 0.8333, 0.3892], ["Si", 0.5, 1.0, 0.3892], ["Si", 0.6667, 0.3333, 0.3892], ["Si", 0.8333, 0.6667, 0.3892], ["Si", 0.8333, 0.1667, 0.3892], ["C", 0.1667, 0.6667, 0.3751], ["C", 0.3333, 0.0, 0.3751], ["C", 0.1667, 0.1667, 0.3751], ["C", 0.3333, 0.5, 0.3751], ["C", 0.5, 0.8333, 0.3751], ["C", 0.5, 0.3333, 0.3751], ["C", 0.6667, 0.6667, 0.3751], ["C", 0.8333, 0.0, 0.3751], ["C", 0.6667, 0.1667, 0.3751], ["C", 0.8333, 0.5, 0.3751], ["C", 0.0, 0.8333, 0.3751], ["C", 0.0, 0.3333, 0.3751], ["H", 0.1667, 0.6667, 0.351], ["H", 0.3333, 0.0, 0.351], ["H", 0.1667, 0.1667, 0.351], ["H", 0.3333, 0.5, 0.351], ["H", 0.5, 0.8333, 0.351], ["H", 0.5, 0.3333, 0.351], ["H", 0.6667, 0.6667, 0.351], ["H", 0.8333, 0.0, 0.351], ["H", 0.6667, 0.1667, 0.351], ["H", 0.8333, 0.5, 0.351], ["H", 0.0, 0.8333, 0.351], ["H", 0.0, 0.3333, 0.351], ["Si", 0.0022, 0.502, 0.9996], ["Si", 0.1662, 0.8383, 0.9992], ["Si", 0.9935, 0.9959, 0.0002], ["Si", 0.1699, 0.3308, 0.9998], ["Si", 0.3312, 0.6672, 0.0006], ["Si", 0.3436, 0.1753, 0.9989], ["Si", 0.499, 0.5056, 0.0004], ["Si", 0.6665, 0.8347, 0.0008], ["Si", 0.5013, 0.001, 0.008], ["Si", 0.6705, 0.335, 0.9998], ["Si", 0.83, 0.6621, 0.9994], ["Si", 0.8399, 0.1714, 0.9987], ["C", 0.1674, 0.6714, 0.0136], ["C", 0.3352, 0.0036, 0.0139], ["C", 0.1679, 0.1625, 0.0134], ["C", 0.3322, 0.5011, 0.0146], ["C", 0.4994, 0.8331, 0.0151], ["C", 0.5046, 0.3398, 0.0139], ["C", 0.6675, 0.6691, 0.0143], ["C", 0.8319, 0.002, 0.0142], ["C", 0.67, 0.1675, 0.0138], ["C", 0.8353, 0.4998, 0.0144], ["C", 0.997, 0.8313, 0.0138], ["C", 0.0037, 0.3356, 0.0138], ["Si", 0.166, 0.667, 0.0561], ["Si", 0.3327, 0.0004, 0.0571], ["Si", 0.1669, 0.1658, 0.0559], ["Si", 0.3325, 0.4996, 0.0565], ["Si", 0.4998, 0.8327, 0.0577], ["Si", 0.5007, 0.3352, 0.0562], ["Si", 0.6674, 0.667, 0.0564], ["Si", 0.8335, 0.0005, 0.0564], ["Si", 0.6681, 0.1673, 0.0571], ["Si", 0.8337, 0.5003, 0.0563], ["Si", 0.9988, 0.8321, 0.0561], ["Si", 0.0008, 0.3336, 0.0561], ["C", 0.1667, 0.5, 0.0706], ["C", 0.3333, 0.8333, 0.0706], ["C", 0.1667, 1.0, 0.0706], ["C", 0.3333, 0.3333, 0.0706], ["C", 0.5, 0.6667, 0.0706], ["C", 0.5, 0.1667, 0.0706], ["C", 0.6667, 0.5, 0.0706], ["C", 0.8333, 0.8333, 0.0706], ["C", 0.6667, 1.0, 0.0706], ["C", 0.8333, 0.3333, 0.0706], ["C", 0.0, 0.6667, 0.0706], ["C", 0.0, 0.1667, 0.0706], ["Si", 0.1667, 0.5, 0.1131], ["Si", 0.3333, 0.8333, 0.1131], ["Si", 0.1667, 1.0, 0.1131], ["Si", 0.3333, 0.3333, 0.1131], ["Si", 0.5, 0.6667, 0.1131], ["Si", 0.5, 0.1667, 0.1131], ["Si", 0.6667, 0.5, 0.1131], ["Si", 0.8333, 0.8333, 0.1131], ["Si", 0.6667, 1.0, 0.1131], ["Si", 0.8333, 0.3333, 0.1131], ["Si", 0.0, 0.6667, 0.1131], ["Si", 0.0, 0.1667, 0.1131], ["C", 0.1667, 0.6667, 0.1273], ["C", 0.3333, 0.0, 0.1273], ["C", 0.1667, 0.1667, 0.1273], ["C", 0.3333, 0.5, 0.1273], ["C", 0.5, 0.8333, 0.1273], ["C", 0.5, 0.3333, 0.1273], ["C", 0.6667, 0.6667, 0.1273], ["C", 0.8333, 0.0, 0.1273], ["C", 0.6667, 0.1667, 0.1273], ["C", 0.8333, 0.5, 0.1273], ["C", 0.0, 0.8333, 0.1273], ["C", 0.0, 0.3333, 0.1273], ["Si", 0.1667, 0.6667, 0.1696], ["Si", 0.3333, 0.0, 0.1696], ["Si", 0.1667, 0.1667, 0.1696], ["Si", 0.3333, 0.5, 0.1696], ["Si", 0.5, 0.8333, 0.1696], ["Si", 0.5, 0.3333, 0.1696], ["Si", 0.6667, 0.6667, 0.1696], ["Si", 0.8333, 0.0, 0.1696], ["Si", 0.6667, 0.1667, 0.1696], ["Si", 0.8333, 0.5, 0.1696], ["Si", 0.0, 0.8333, 0.1696], ["Si", 0.0, 0.3333, 0.1696], ["C", 1.0, 0.5, 0.1836], ["C", 0.1667, 0.8333, 0.1836], ["C", 0.0, 0.0, 0.1836], ["C", 0.1667, 0.3333, 0.1836], ["C", 0.3333, 0.6667, 0.1836], ["C", 0.3333, 0.1667, 0.1836], ["C", 0.5, 0.5, 0.1836], ["C", 0.6667, 0.8333, 0.1836], ["C", 0.5, 1.0, 0.1836], ["C", 0.6667, 0.3333, 0.1836], ["C", 0.8333, 0.6667, 0.1836], ["C", 0.8333, 0.1667, 0.1836], ["Si", 1.0, 0.5, 0.2262], ["Si", 0.1667, 0.8333, 0.2262], ["Si", 0.0, 0.0, 0.2262], ["Si", 0.1667, 0.3333, 0.2262], ["Si", 0.3333, 0.6667, 0.2262], ["Si", 0.3333, 0.1667, 0.2262], ["Si", 0.5, 0.5, 0.2262], ["Si", 0.6667, 0.8333, 0.2262], ["Si", 0.5, 1.0, 0.2262], ["Si", 0.6667, 0.3333, 0.2262], ["Si", 0.8333, 0.6667, 0.2262], ["Si", 0.8333, 0.1667, 0.2262], ["C", 0.1667, 0.6667, 0.2403], ["C", 0.3333, 0.0, 0.2403], ["C", 0.1667, 0.1667, 0.2403], ["C", 0.3333, 0.5, 0.2403], ["C", 0.5, 0.8333, 0.2403], ["C", 0.5, 0.3333, 0.2403], ["C", 0.6667, 0.6667, 0.2403], ["C", 0.8333, 0.0, 0.2403], ["C", 0.6667, 0.1667, 0.2403], ["C", 0.8333, 0.5, 0.2403], ["C", 0.0, 0.8333, 0.2403], ["C", 0.0, 0.3333, 0.2403], ["H", 0.1667, 0.6667, 0.2644], ["H", 0.3333, 0.0, 0.2644], ["H", 0.1667, 0.1667, 0.2644], ["H", 0.3333, 0.5, 0.2644], ["H", 0.5, 0.8333, 0.2644], ["H", 0.5, 0.3333, 0.2644], ["H", 0.6667, 0.6667, 0.2644], ["H", 0.8333, 0.0, 0.2644], ["H", 0.6667, 0.1667, 0.2644], ["H", 0.8333, 0.5, 0.2644], ["H", 0.0, 0.8333, 0.2644], ["H", 0.0, 0.3333, 0.2644], ["O", 0.3253, 0.4474, 0.7917], ["O", 0.3783, 0.6106, 0.8373], ["O", 0.8341, 0.6702, 0.6543], ["Sm", 0.7593, 0.7124, 0.8698], ["O", 0.4887, 0.2008, 0.778], ["O", 0.2845, 0.8494, 0.733], ["O", 0.8984, 0.4842, 0.8174], ["Sm", 0.3071, 0.2888, 0.6846], ["O", 0.3317, 0.1478, 0.6515], ["O", 0.1791, 0.3198, 0.9638], ["O", 0.5699, 0.7406, 0.7779], ["O", 0.6767, 0.7888, 0.8297], ["O", 0.5427, 0.9479, 0.8169], ["Nb", 0.1051, 0.6882, 0.742], ["O", 0.7571, 0.3777, 0.7584], ["O", 0.9654, 0.7058, 0.7697], ["O", 0.3654, 0.1851, 0.9627], ["O", 0.6808, 0.8564, 0.6524], ["O", 0.8046, 0.5459, 0.8977], ["O", 0.0123, 0.5098, 0.9631], ["O", 0.001, 0.314, 0.7734], ["O", 0.8512, 0.1799, 0.9623], ["O", 0.1691, 0.3259, 0.6501], ["O", 0.1413, 0.6517, 0.8408], ["Nb", 0.4838, 0.6774, 0.9343], ["Sm", 0.5795, 0.6624, 0.6809], ["O", 0.8171, 0.6423, 0.9627], ["O", 0.8334, 0.0917, 0.8313], ["O", 0.981, 0.4983, 0.6527], ["O", 0.6486, 0.8335, 0.9643], ["O", 0.6464, 0.5128, 0.7165], ["Sm", 0.3044, 0.695, 0.8779], ["Nb", 0.9922, 0.8401, 0.6814], ["O", 0.9731, 0.6875, 0.7098], ["O", 0.0844, 0.5676, 0.9013], ["O", 0.4833, 0.474, 0.6518], ["Sm", 0.8809, 0.4162, 0.8703], ["Sm", 0.6115, 0.0401, 0.8653], ["O", 0.0488, 0.1642, 0.9093], ["Sm", 0.1855, 0.9537, 0.8566], ["O", 0.9912, 0.9869, 0.6521], ["O", 0.5278, 0.8412, 0.9096], ["O", 0.6349, 0.6621, 0.9136], ["O", 0.8213, 0.2369, 0.7124], ["Nb", 0.8245, 0.2501, 0.7535], ["O", 0.1631, 0.6366, 0.7792], ["O", 0.6828, 0.0693, 0.768], ["O", 0.0766, 0.8861, 0.9012], ["Sm", 0.1664, 0.0671, 0.9363], ["O", 0.8226, 0.9485, 0.8803], ["O", 0.2105, 0.8894, 0.8072], ["O", 0.8279, 0.8398, 0.7039], ["O", 0.9704, 0.9838, 0.9634], ["Sm", 0.1428, 0.4584, 0.8157], ["O", 0.4994, 0.5237, 0.9637], ["Sm", 0.4166, 0.9651, 0.7798], ["O", 0.1439, 0.995, 0.7003], ["O", 0.0838, 0.5228, 0.7238], ["Sm", 0.1672, 0.5014, 0.677], ["O", 0.3544, 0.6677, 0.652], ["O", 0.8262, 0.1988, 0.8947], ["O", 0.3269, 0.5396, 0.9122], ["O", 0.5252, 0.2163, 0.7121], ["O", 0.3469, 0.6784, 0.9643], ["Sm", 0.629, 0.4556, 0.9342], ["Nb", 0.5045, 0.5936, 0.8093], ["Sm", 0.2202, 0.4146, 0.745], ["O", 0.4988, 0.9911, 0.6515], ["Nb", 0.7222, 0.9431, 0.8026], ["Sm", 0.007, 0.6855, 0.9308], ["Sm", 0.7901, 0.4304, 0.6871], ["Nb", 0.9773, 0.1423, 0.868], ["O", 0.1252, 0.127, 0.8511], ["O", 0.0538, 0.3462, 0.859], ["O", 0.6774, 0.328, 0.964], ["Sm", 0.0695, 0.379, 0.9302], ["O", 0.6019, 0.5065, 0.7766], ["O", 0.9568, 0.7673, 0.8383], ["O", 0.6537, 0.3299, 0.651], ["O", 0.8503, 0.9374, 0.7754], ["O", 0.0999, 0.2658, 0.7064], ["Nb", 0.0389, 0.6967, 0.8111], ["Sm", 0.6536, 0.3695, 0.8111], ["O", 0.3703, 0.9339, 0.8729], ["O", 0.6495, 0.2561, 0.8533], ["Sm", 0.7703, 0.7204, 0.7516], ["O", 0.5955, 0.5198, 0.8364], ["Sm", 0.7993, 0.0003, 0.9302], ["O", 0.8411, 0.1838, 0.6507], ["O", 0.366, 0.5358, 0.7061], ["Nb", 0.5336, 0.3392, 0.7435], ["O", 0.1499, 0.8335, 0.6542], ["Sm", 0.365, 0.0011, 0.6846], ["O", 0.1662, 0.8616, 0.963], ["O", 0.349, 0.3007, 0.7376], ["Sm", 0.8895, 0.0848, 0.6859]]}, "definitions": "The barrier for holes is the channel's valence edge less the insulator's, and that for electrons is the insulator's conduction edge less the channel's. By our own rule, the glass's valence edge passes over one filled level for every 20 anions, which in oxides usually puts it 0.2 to 0.7 eV under the highest, and with nitrogen can put it further. Its conduction edge passes over up to as many empty levels that are spread over fewer than ten atoms.", "run_times": ["r²SCAN and HSE06 on the channel's crystal in our DFT code (8 atoms): 8 s on 16 vCPUs (Intel Xeon).", "melt, quench and vibrations of the glass with PET-MAD, 6 runs (95 atoms): 2,011 to 2,158 s each on 4 vCPUs (AMD EPYC).", "r²SCAN relaxation of the glass in our DFT code, 6 runs (95 atoms): 299 to 763 s each on 16 vCPUs (Intel Xeon).", "levels of the glass in our DFT code, once with HSE06 and twice with dielectric-dependent PBE0, 6 runs (95 atoms): 316 to 429 s each on 16 vCPUs (Intel Xeon).", "melt and quench of the insulator on the channel with PET-MAD, 10 runs (264 atoms): 1,079 to 1,753 s each on 16 vCPUs (AMD EPYC, Intel Xeon).", "r²SCAN relaxation of the stack in our DFT code, 10 runs (360 atoms): 222 to 527 s each on 16 vCPUs (Intel Xeon)."]}